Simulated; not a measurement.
{"formula": "Sr2ZnSi2O7", "space_group": "P-42_1m", "property": "point defect", "of": {"defect": "P on Si's site"}, "method": {"name": "r²SCAN supercell at one k-point, searched from several starting structures in PBEsol, corrected for its size, and set against HSE06's band edges", "program": "VASP 6.6.1, with our DFT code for the band edges and the permittivity, and pydefect 0.10.1 for the correction"}, "notes": ["Charges from +1 to −1 were calculated, in a supercell of 48 atoms whose images lie 9.5 Å apart. There, at one mean-value k-point, away from Γ, VASP relaxed twelve defect structures with PBEsol, and then, with r²SCAN, the best at each charge that the defect held. A relaxation stops, often at its first step in the second functional, once it is predicted to gain under 4 meV more in the first or 8 meV in the second, and that gain is counted. One that runs out of steps may have up to 50 meV left. The size correction (after Kumagai and Oba) uses a static permittivity of 6.9 to 8.8 by axis.", "The remaining notes are on the crystal's structure and ground state.", "The gap in r²SCAN is typically 20 to 30% too narrow, by our tests."], "caution": "Some of these results are doubtful; see the notes after them.", "values": {"host_band_gap_eV": 5.81, "stable_charges": null, "transition_levels": [{"charges": "+1/0", "above_valence_band_eV": null, "below_conduction_band_eV": null}, {"charges": "0/-1", "above_valence_band_eV": null, "below_conduction_band_eV": null}], "formation_energy_with_fermi_level_at_valence_band_top_eV": {"+1": -2.92, "0": null, "-1": 7.07}, "formation_energy_with_fermi_level_in_mid_gap_eV": -0.01, "growth_for_these_energies": {"favours_the_defect": "most", "chemical_potentials_from_elements_at_0_K_eV": {"P": -1.03, "Si": -2.29}, "in_equilibrium_with": ["elemental Zn", "solid SiO₂ from the Materials Project", "solid Sr₃(PO₄)₂ from the Materials Project", "solid Zn₂SiO₄ from the Materials Project"]}, "unpaired_electrons": {"+1": 0, "0": 1, "-1": 0}}, "structure": {"cell": {"a": 8.002, "c": 5.169}, "sites": [["Sr", "4e", 0.1655, 0.6655, 0.4931], ["Zn", "2a", 0, 0, 0], ["Si", "4e", 0.3613, 0.8613, 0.0529], ["O", "2c", 0, 0.5, 0.8393], ["O", "4e", 0.3603, 0.8603, 0.7432], ["O", "8f", 0.0799, 0.1903, 0.8012]], "relaxed_in": "r²SCAN", "starting_structure": "a calculated one from the Materials Project"}, "ground_state": {"method": "r²SCAN", "program": "our DFT code", "energy_above_hull_meV_per_atom": 0, "magnetic_order": "none"}, "notes_on_the_results": {"notes": ["Aligned by the mean electrostatic potential, HSE06's valence-band top lies 0.91 eV below r²SCAN's, and its conduction-band bottom 0.31 eV above r²SCAN's, whose gap is 4.59 eV with the supercell's settings. Unless it is said below, a deep level stays put while those edges move, so its depth changes by that edge's shift.", "The charges' crossing (+1/−1) lies 4.99 eV above the valence-band top.", "At a charge of +1, it has 4 O at 1.51 to 1.59 Å, where Si had 4 O at 1.60 to 1.67 Å. At a charge of −1, it has 3 O at 1.58 to 1.63 Å, where Si had 4 O at 1.60 to 1.67 Å (of which 1 O is now 2.76 Å away), and lies 0.9 Å off the site. At a charge of 0 the defect has the localised electron. 28% of its orbital is on one P, with 62% in all on three O nearby. The P's 4 bonds to O, of 1.51 to 1.59 Å, lengthen by between 0.06 and 0.16 Å. The P moves 0.32 Å relative to those neighbours.", "The following capture's numbers are only for information, and aren't settled, since the energy of one of its two charges isn't. At a charge of 0 the defect can capture a hole from the valence-band top, which frees 4.85 eV. The atoms then move, by 2.7 amu^½ Å in mass-weighted distance, and give 2.97 eV to phonons, so the emission peaks at 1.88 eV. Of that relaxation, 0.52 eV is the correction for the cell's size, mostly for the ions' polarisation beyond it. The motion and its forces are only those within the cell. By the forces that set off that motion, the phonons' mean energy is 70 meV, and so the Huang–Rhys factor is 43. That makes the band 1.07 eV wide at half its height in the cold, and 1.15 eV at 300 K. The two states' parabolas cross 0.30 eV up, which is the classical barrier to capture without light. Any error in HSE06's gap passes into these energies.", "At a charge of 0 the electron is loosely trapped. In our tests such ones came out up to 1.1 eV deeper than in HSE06, so that charge's energy and levels aren't settled.", "These numbers aren't settled, and are only for information. The charges that came out stable are +1, 0 and −1. With the Fermi level at the valence-band top, the formation energy came out at 1.94 eV at a charge of 0. A localised carrier's energy is from an orbital of the distorted cell without it, and moves with its band edge from r²SCAN to HSE06. Counted from the valence-band top, the runs put the level (+1/0) at 4.85 eV and the level (0/−1) at 5.13 eV.", "O₂ is taken as no richer than at 1000 K and 1 bar, and all else is at 0 K. With the Fermi level less than 2.92 eV above the valence-band top its energy is below zero, so it would form until it had pushed the Fermi level back.", "Only the nearest neighbours are listed, so longer bonds may be left out. HSE06 often makes so wide a gap too narrow, by a few tenths of an eV or, in the widest, by over 2 eV, so levels may lie further from one edge or both than is given, and one just inside the true gap may be missed. The edges' error also passes into the formation energies of charged states, and of those with a shallow or localised carrier."], "on_the_method": {"known_error": "Twenty donors' levels were 0.15 eV from measured ones on average, but the seven deeper than 0.1 eV were 0.4 off and the worst 1.4; formation energies were 0.5 eV off for Schottky and Frenkel pairs, nearly all in halides, and a like calculation of neutral oxygen vacancies was 0.8 eV off."}}, "run_times": {"this_property": ["Our DFT code, r²SCAN single point (24 atoms, 24 k-points): 7 s on 4 vCPUs (AMD EPYC 9R45).", "Our DFT code, HSE06 single point (24 atoms, 16 k-points): 37 s on 16 vCPUs (Intel Xeon).", "Our DFT code, r²SCAN single point with band energies (24 atoms, 54 k-points, bands at 4 k-points): 20 s on 4 vCPUs (Intel Xeon).", "Our DFT code, r²SCAN DFPT Γ-point phonons, permittivity and Born charges with their ground state (24 atoms, 24 k-points, further k-points of its own for the field's response): 2.5 min on 4 vCPUs (Intel Xeon 6975P-C).", "pydefect, finite-size charge corrections, 14 runs: 2 to 3 s each on 4 vCPUs (AMD EPYC), summing to 32 s.", "Its runs, timed or not, include those on the perfect crystal, and any on an element, but not those behind its hull of competing phases."]}}